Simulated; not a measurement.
{"formula": "Ti4CoSi", "space_group": "P4/mcc", "property": "magnetic moments under pressure", "method": {"name": "r²SCAN, from cells of slightly less and more volume with the shape and atoms relaxed, at 0 K", "program": "dft", "known_error": "In our tests of r²SCAN on three strongly magnetic metals, the net moment's fall with pressure was within 12% of the measured one in two of them, but three times too small in YFe₂, and in 29 crystals whose d ln m/d ln V was 1 or more, another meta-GGA found no magnetic order in half, and typically differed by a factor of two in the rest."}, "notes": ["The remaining notes are on the crystal's structure and ground state.", "r²SCAN puts the magnetic metals Cr, Fe and Co too low in energy beside many of their compounds, so one that has been made can seem unstable, most of all where that element is among its competing phases."], "caution": "Some of these results are doubtful; see the notes after them.", "structure": {"cell": {"a": 6.035, "c": 4.982}, "sites": [["Ti", "8m", 0.153, 0.33, 0], ["Co", "2a", 0, 0, 0.25], ["Si", "2c", 0.5, 0.5, 0.25]], "relaxed_in": "r²SCAN", "starting_structure": "a calculated one, made by putting other elements into a structure from the Materials Project or the Crystallography Open Database and relaxing it with the learned potential PET-OMat"}, "values": {"log_moment_slope_with_log_volume": null, "hydrostatic_bulk_modulus_GPa": null}, "ground_state": {"method": "r²SCAN", "program": "dft", "energy_above_hull_meV_per_atom": 91, "magnetic_order": "antiferromagnetic", "kind_of_order_is_decided_in_this_method": false}, "notes_on_the_results": {"notes": ["Under pressure the cell's shape doesn't follow smoothly, so the numbers that follow may be far off, and don't count as results. With 2% less and more volume (steps of 0.02 in ln V), and the shape and atoms relaxed, in the same magnetic order, the pressure changes by +3.03 and −2.79 GPa, which is a bulk modulus of 146 GPa. Each 1% of volume changes a by 0.29% and c by 0.43%. The integral of the spin density's size, which is 0.21 μB per atom, changes by −4.39% when squeezed and by +3.95% when stretched, so d ln m/d ln V is 2.09.", "Its elastic constants didn't settle whether the structure is mechanically stable, and these results are for it with its symmetry kept.", "The remaining notes are on the crystal's structure and ground state.", "The magnetic order is undecided, since the lowest states are too close to rank with confidence. DFT often gives a metal weak moments that the real one lacks, so this one's may not be real."]}, "run_times": {"this_property": ["r²SCAN relaxation in a fixed cell, 9 runs (24 atoms, 250 k-points, spin-polarised): from 57 s (2 steps) to 4.8 min (11 steps) on 16 vCPUs, summing to 18 min."]}}